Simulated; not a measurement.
{"formula": "Na4TiO4", "space_group": "P-1", "property": "dielectric response", "method": {"name": "r²SCAN perturbation theory, at 0 K", "program": "dft", "known_error": "In our tests against measurements, in r²SCAN, electronic permittivities under 5, in transition metals' compounds, were typically 10% off (4 crystals), and static ones under 20 were 4% off (85, mostly measured at room temperature)."}, "notes": ["The indices and the reflectance, at normal incidence, hold well below the gap and above the vibrations, and the polarisability is by Clausius and Mossotti's relation. A single permittivity is a mean over directions, and the single index and the reflectance follow from the mean electronic permittivity. The principal indices are listed lowest first, and the birefringence is their spread.", "Tensors have x along a and y in the plane of a and b, and a Born tensor is that of the atom at its site's listed position, with a row for each direction of the field. An element's sites are numbered in the structure's order.", "The listed frequencies are harmonic, at Γ and transverse, with each degenerate set given once. Stability away from Γ wasn't calculated.", "The remaining notes are on the crystal's structure and ground state.", "In a wide-gap oxide of Ti, V, Nb, Ta, Mo or W, the gap in r²SCAN is typically 0 to 15% below the measured edge of absorption, by our tests."], "caution": "The crystal's structure or ground state is in some doubt; see the notes after the results.", "values": {"static_permittivity": 6.27, "electronic_permittivity": 2.69, "ionic_permittivity": 3.58, "refractive_index": 1.64, "principal_refractive_indices": [1.629, 1.638, 1.651], "birefringence": 0.023, "reflectance_below_the_gap": 0.059, "electronic_polarisability_Å3_per_formula_unit": 10.8, "static_permittivity_tensor": [[6.1, -0.26, 0.16], [-0.26, 6.67, -0.07], [0.16, -0.07, 6.04]], "electronic_permittivity_tensor": [[2.66, 0.01, 0.01], [0.01, 2.69, 0.02], [0.01, 0.02, 2.72]], "born_charges_e": [{"site": "Na1", "mean": 1.08, "tensor": [[1.22, -0.07, 0.08], [-0.12, 0.95, 0.02], [0.05, -0.03, 1.07]]}, {"site": "Na2", "mean": 1.06, "tensor": [[1.05, -0.09, 0.01], [-0.1, 1.13, 0.01], [-0.08, -0.03, 0.99]]}, {"site": "Na3", "mean": 1.03, "tensor": [[1.07, 0.04, -0.08], [0.05, 1.02, -0.06], [0.06, 0.04, 0.99]]}, {"site": "Na4", "mean": 0.98, "tensor": [[0.8, 0.14, -0.01], [0.18, 1.06, 0.06], [-0.04, 0.02, 1.07]]}, {"site": "Ti", "mean": 2.85, "tensor": [[2.7, 0.05, 0.11], [0.07, 2.81, 0.13], [0.09, 0.12, 3.03]]}, {"site": "O1", "mean": -1.72, "tensor": [[-2.2, -0.76, 0.32], [-0.78, -1.68, 0.2], [0.34, 0.23, -1.27]]}, {"site": "O2", "mean": -1.74, "tensor": [[-1.32, 0.35, -0.32], [0.42, -2.1, 0.74], [-0.28, 0.69, -1.81]]}, {"site": "O3", "mean": -1.76, "tensor": [[-1.81, 0.62, 0.49], [0.55, -1.71, -0.58], [0.52, -0.48, -1.75]]}, {"site": "O4", "mean": -1.78, "tensor": [[-1.51, -0.28, -0.61], [-0.27, -1.49, -0.5], [-0.65, -0.55, -2.33]]}], "infrared_active_frequencies_cm-1": [117, 149, 156, 170, 177, 196, 208, 213, 221, 241, 248, 261, 265, 271, 276, 329, 353, 358, 374, 397, 668, 677, 708, 751], "permittivity_that_each_adds": [0.39, 0.02, 0.01, 0.03, 0.03, 0.32, 0.16, 0.29, 0.03, 0.16, 0.38, 0.16, 0.25, 0.26, 0.14, 0.02, 0.01, 0.07, 0.04, 0.06, 0.25, 0.24, 0.23, 0.01], "other_optical_frequencies_cm-1": [103, 125, 138, 140, 160, 163, 179, 190, 202, 211, 224, 233, 243, 260, 263, 268, 284, 287, 348, 353, 364, 381, 395, 673, 703, 743, 768], "highest_polar_longitudinal_frequency_cm-1": 811}, "structure": {"cell": {"a": 5.728, "b": 5.74, "c": 8.65, "alpha": 81.75, "beta": 71.49, "gamma": 68.33}, "sites": [["Na", "2i", 0.0207, 0.266, 0.4351], ["Na", "2i", 0.1098, 0.7266, 0.1845], ["Na", "2i", 0.2583, 0.2424, 0.0114], ["Na", "2i", 0.4444, 0.2428, 0.6013], ["Ti", "2i", 0.342, 0.72, 0.7579], ["O", "2i", 0.1358, 0.5259, 0.8046], ["O", "2i", 0.2055, 0.9759, 0.6232], ["O", "2i", 0.3336, 0.4719, 0.3643], ["O", "2i", 0.3501, 0.842, 0.9374]], "relaxed_in": "r²SCAN", "starting_structure": "a calculated one from the Materials Project"}, "ground_state": {"method": "r²SCAN", "program": "dft", "energy_above_hull_meV_per_atom": 0, "magnetic_order": "none"}, "notes_on_the_results": {"notes": ["Of the 3.58 that the ions add to the mean permittivity, 0.39 comes from the vibration at 117 cm⁻¹ (kinetic energy 59% Na and 40% O), 0.38 from that at 248 cm⁻¹ (57% Na, 30% O and 13% Ti) and 0.32 from that at 196 cm⁻¹ (66% Na and 26% O). The polar vibrations' mean frequency, weighted by what each adds and taken over inverse squares, is 219 cm⁻¹.", "The lowest optical vibration's kinetic energy is 69% Na and 27% O, and the highest one's 66% O and 33% Ti.", "The structure's symmetry forbids piezoelectricity.", "The remaining notes are on the crystal's structure and ground state.", "Learned potentials relaxed some other structures of this formula and put them higher, and DFT didn't calculate them, so one may still be lower."]}, "run_times": {"this_property": ["r²SCAN DFPT Γ-point phonons, permittivity and Born charges with their ground state (18 atoms, 40 k-points, further k-points of its own for the field's response): 60 s on 16 vCPUs (Intel Xeon)."]}}